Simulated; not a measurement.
{"formula": "Mn7CrO16", "space_group": "P2/m", "property": "magnetic ground state among collinear orders", "method": {"name": "r²SCAN+U (U = 1.7 eV on Mn and 1 eV on Cr)", "program": "dft", "known_error": "On oxides and halides with a U in our tests, it told rightly whether a magnet has a net moment or is an antiferromagnet in 158 of 184, missed measured ordered moments by 0.3 μB on average, and gave an order to 10 of 11 that really have none. Its competing phases and elements may have used any of our builds. Put on one zero, their energies agreed within 0.13 meV per atom in nine of ten, but about one magnetic run in fifty ended in another state."}, "notes": ["The moments are spins alone, and a site's is that within a sphere whose radius is about 0.4 of its atom's shortest bond.", "A label such as Mn1 counts that element's sites, in the structure's order.", "In our tests on oxides, the gap in r²SCAN with a U missed measured ones by 0.5 eV on average, and was about as often too wide as too narrow."], "caution": "Some of these results are doubtful; see the notes after them.", "values": {"magnetic_order": "ferromagnetic", "kind_of_order_is_decided_in_this_method": true, "net_moment_μB_per_formula_unit": 23.0, "magnetisation_T": 1.01, "site_moments_μB": {"Mn1": 2.71, "Mn2": 2.71, "Mn3": 2.71, "Mn4": 2.7, "Cr": 1.8, "O1": -0.05, "O2": -0.05, "O3": -0.05, "O4": -0.05, "O5": -0.05, "O6": -0.05}, "list_of_orders": [{"order": "parallel spins", "energy_meV_per_magnetic_atom": 0}, {"order": "spins opposed in none of the Mn2–Mn4 pairs at 2.85 Å, half of the Mn1–Mn4 pairs at 2.85 Å, half of the Cr–Mn3 pairs at 2.86 Å and none of the Mn3–Mn4 pairs at 2.86 Å", "energy_meV_per_magnetic_atom": 5.7}, {"order": "Cr opposed to Mn (spins opposed in none of the Mn2–Mn4 pairs at 2.85 Å, none of the Mn1–Mn4 pairs at 2.85 Å, all of the Cr–Mn3 pairs at 2.86 Å and none of the Mn3–Mn4 pairs at 2.86 Å)", "energy_meV_per_magnetic_atom": 6.1}, {"order": "spins opposed in all of the Mn2–Mn4 pairs at 2.85 Å, none of the Mn1–Mn4 pairs at 2.85 Å, none of the Cr–Mn3 pairs at 2.86 Å and none of the Mn3–Mn4 pairs at 2.86 Å", "energy_meV_per_magnetic_atom": 6.5}]}, "structure": {"cell": {"a": 5.719, "b": 5.713, "c": 8.088, "beta": 90.11}, "sites": [["Mn", "1a", 0, 0, 0], ["Mn", "1d", 0.5, 0, 0], ["Mn", "1f", 0, 0.5, 0.5], ["Mn", "4o", 0.2496, 0.2496, 0.7507], ["Cr", "1h", 0.5, 0.5, 0.5], ["O", "2m", 0.0283, 0, 0.765], ["O", "2m", 0.47, 0, 0.7651], ["O", "2n", 0.0289, 0.5, 0.7353], ["O", "2n", 0.4683, 0.5, 0.7365], ["O", "4o", 0.2488, 0.2794, 0.5161], ["O", "4o", 0.2499, 0.2207, 0.9859]], "relaxed_in": "r²SCAN+U (U = 1.7 eV on Mn and 1 eV on Cr)", "starting_structure": "a calculated one from the Materials Project"}, "ground_state": {"method": "r²SCAN+U", "program": "dft", "energy_above_hull_meV_per_atom": 93}, "notes_on_the_results": {"notes": ["By their coarse meshes of k-points, the list's energies can be several meV off.", "This is the lowest state found from 23 collinear starts. The list's distances and energies, per Mn or Cr atom, are from rougher runs with fewer k-points, on the structure relaxed from parallel spins. With the two compared states relaxed and with the full k-points, the best other state lies 4.8 meV per Mn or Cr atom higher. The list leaves out further states, from +7.2 up.", "The electrons with a U may settle in several states, and this is the lowest that a search found in this cell."]}}